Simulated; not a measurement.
{"formula": "Co2Si3P", "space_group": "P-4m2", "property": "orbital make-up of the electronic states", "method": {"name": "r²SCAN, with Löwdin's projections of the states", "program": "our DFT code", "known_error": "In our tests on 61 crystals, our DFT code and VASP agreed within 0.05 eV on a centre and 1 point on a share nine times in ten, but another choice of orbitals often changes a share by 10 to 60% of itself, and typically moves a centre by 0.1 eV, or by 0.3 for an early metal's d and 0.7 for a metal's p."}, "notes": ["Our DFT code projects the states on free atoms' orbitals, made orthogonal by Löwdin's method, and our own script averages over energy, so counts and shares are approximate.", "A shell's centre is the mean energy of the middle 80% of its filled states, over all its element's atoms, and its marks are the means around their 10% and 90% points. Its count includes its share of the bonds, so a formally empty shell has one too.", "Energies are from the Fermi level, and states are counted down to −12 eV, or −17 for Si 3p and P 3p. A shell may have gaps between its marks, so its centre is a mean and needn't be a level. Weight in a distant band can pull a mark far out, and the centre too.", "Densities of states are of both spins, and are converged to about 5%, except beside narrow peaks and in dips. Those at the Fermi level are averaged over about 0.1 eV, so beside a steep edge they take in its tail.", "The rest of the states lies in shells that aren't named, such as most elements' outer s, or in no orbital, as between the atoms. Most metals' empty p shells aren't projected on, so their neighbours' counts and shares take in part of that weight.", "The remaining notes are on the crystal's structure and ground state.", "r²SCAN puts the magnetic metals Cr, Fe and Co too low in energy beside many of their compounds, so one that has been made can seem unstable, most of all where that element is among its competing phases."], "values": {"filled_shells": {"Co 3d": {"electrons_per_atom": 8.1, "centre_eV": -2.57, "lower_mark_eV": -5.3, "upper_mark_eV": -1.1}, "Si 3p": {"electrons_per_atom": 2.7, "centre_eV": -4.99, "lower_mark_eV": -10.4, "upper_mark_eV": -1.2}, "P 3p": {"electrons_per_atom": 3.5, "centre_eV": -5.56, "lower_mark_eV": -9.5, "upper_mark_eV": -1.6}}, "states_at_the_fermi_level_per_eV_per_atom": 0.25, "mean_states_per_eV_per_atom_in_ranges_from_the_fermi_level": {"−1.5 to 0 eV": 0.52, "−0.3 to 0 eV": 0.27, "0 to 0.3 eV": 0.18, "0 to 1.5 eV": 0.23}, "shares_at_the_fermi_level_percent": {"Co 3d": 41, "Si 3p": 25, "P 3p": 8, "the rest": 26}, "states_at_the_fermi_level_per_eV_per_atom_of_its_element": {"Co 3d": 0.3, "Si 3p": 0.13, "P 3p": 0.12}}, "structure": {"cell": {"a": 3.746, "c": 5.294}, "sites": [["Co", "2g", 0, 0.5, 0.258], ["Si", "1a", 0, 0, 0], ["Si", "1b", 0.5, 0.5, 0], ["Si", "1c", 0.5, 0.5, 0.5], ["P", "1d", 0, 0, 0.5]], "relaxed_in": "r²SCAN", "starting_structure": "a calculated one from the Open Quantum Materials Database"}, "ground_state": {"method": "r²SCAN", "program": "our DFT code", "energy_above_hull_meV_per_atom": 64, "magnetic_order": "none"}, "notes_on_the_results": {"notes": ["Within 1.5 eV of the Fermi level the density of states, per eV and atom and averaged over about 0.1 eV, is highest (0.98) at the lower end of that range. Within 1.5 eV of the Fermi level it is lowest (0.12) at +0.75 eV."]}, "run_times": {"this_property": ["Our DFT code, r²SCAN single point with density of states (6 atoms, 700 k-points, 4,212-point k-mesh for the density of states): 69 s on 4 vCPUs (Intel Xeon)."]}}